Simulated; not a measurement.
{"formula": "LaMgAg", "space_group": "P-62m", "property": "phonon-limited electrical resistivity", "method": {"name": "Harmonic phonons and their coupling to the electrons by linear response in r²SCAN, without spin–orbit coupling, and then the Boltzmann equation, whose result our own script scales to the converged plasma energy", "program": "dft", "known_error": "In our tests it gave 0.35 to 1.6 times the measured resistivities of 37 compounds, and typically 0.85 times."}, "notes": ["The mesh of phonons stands for a supercell 13 Å wide. The electrons' smearing of 0.4 eV, with which the phonons were calculated, can hide a weak charge-density wave. For the sums over the Fermi surface, the phonons and their coupling were interpolated onto a much denser mesh.", "The resistivity that is given without an axis is the inverse of the conductivity's mean over directions, the mean free path is a mean too, and the plasma energy a root mean square.", "In our tests on 20 superconductors, λ in r²SCAN was typically 1.5 times the value inferred from experiment."], "caution": "Some of these results are doubtful; see the notes after them.", "structure": {"cell": {"a": 7.976, "c": 4.301}, "sites": [["La", "3f", 0.4176, 0, 0], ["Mg", "3g", 0.7645, 0, 0.5], ["Ag", "1a", 0, 0, 0], ["Ag", "2d", "1/3", "2/3", 0.5]], "relaxed_in": "r²SCAN", "starting_structure": "a calculated one from the Materials Project"}, "values": {"resistivity_300K_microohm_cm": 83, "resistivity_by_axis_300K_microohm_cm": {"a": 110, "c": 55}, "resistivity_rise_300K_percent_per_K": 0.34, "resistivity_77K_microohm_cm": 18, "resistivity_of_8nm_wire_along_best_of_three_axes_300K_microohm_cm": 63, "current_weighted_mean_free_path_300K_nm": 2.3, "drude_lifetime_300K_fs": 5.9, "electronic_thermal_conductivity_by_wiedemann_franz_300K_W_per_m_K": 8.8, "plasma_energy_eV": 3.1, "plasma_energy_by_axis_eV": {"a": 2.7, "c": 3.9}, "root_mean_square_fermi_speed_1e6_m_per_s": 0.31, "states_of_both_spins_at_fermi_level_per_eV_per_atom": 1.05, "electron_phonon_coupling_lambda": 0.67, "transport_electron_phonon_coupling": 0.67, "phonon_energy_below_which_half_of_the_transport_coupling_lies_meV": 8.3, "phonon_energy_below_which_half_of_the_resistivity_at_77K_lies_meV": 7.6}, "ground_state": {"method": "r²SCAN", "program": "dft", "energy_above_hull_meV_per_atom": 0, "magnetic_order": "none"}, "notes_on_the_results": {"notes": ["In μΩ cm, the resistivity is 1207 times the transport coupling, λ_tr, over the square of the plasma energy in eV, times 0.98 for how fully 300 K excites the phonons, and times 1.03 for the rest: the current favours the states that scatter least, and the bands change within kT of the Fermi level. The rise with temperature and the value at 77 K are by Ziman's formula, which at 77 K lay 10 to 80% above the full Boltzmann equation in our tests.", "The mean free path is so short that a real crystal's resistivity would begin to saturate, below the value given. The wire is a square one along c, the best of three directions at right angles, whose walls scatter every electron diffusely. Wires in other directions may differ: in our two tests on cubic metals, they gave up to 7% more in NiAl, and about twice as much in ReO₃.", "The mean free path isn't scaled to the converged plasma energy, and its convergence with the mesh for the Fermi surface wasn't checked. With an eighth of the points on the mesh for the Fermi surface, the resistivity comes out within 1%, and the wire's differs by under 1%. The density of states on the mesh for the Fermi surface is 4% below the converged one, so λ is probably about as much too low. The figure that is given for the states at the Fermi level is the converged one, and not the mesh's. The phonons' own mesh wasn't refined. At q = (0, 0, 0.5) and q = (0.5, 0, 0.5) in the reciprocal axes of the cell that is given, where a distortion would double the primitive cell, the phonons are merely interpolated, so an instability there could be missed."]}, "run_times": {"this_property": ["r²SCAN single point, 2 runs (9 atoms): 9 s (54 k-points) and 30 s (588 k-points) on 4 vCPUs (AMD EPYC).", "r²SCAN relaxation (9 atoms, 225 k-points, 2 steps): 19 s on 4 vCPUs (AMD EPYC).", "r²SCAN DFPT electron–phonon coupling with its ground state, Boltzmann resistivity and Eliashberg equations (9 atoms, 324 k-points, 12-point q-mesh, 6,144-point fine k- and q-mesh): 7.8 min on 60 vCPUs (AMD EPYC).", "Together these used 7.9 vCPU-hours."]}}